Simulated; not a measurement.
{"property": "how strain changes a point defect's energies", "host": "θ-phase CuAl2", "formula": "CuAl2", "defect": "Zn on a site of Cu", "symbol": "Zn_Cu", "method": "Plane-wave PAW DFT, in a supercell of 96 sites with 6×6×6 k-points, Methfessel–Paxton smearing of 0.2 eV and the defect's own symmetry, at 0 K and without vibrations, dispersion or spin–orbit coupling. It started on that site and was rattled and relaxed, and no other site was searched. PBEsol relaxed the atoms to 0.005 eV/Å without strain, and to 0.01 at each strain of the series. r²SCAN and RPBE each moved the atoms again, without strain. Each method has its own lattice and elastic constants, and its cutoff's middle is 390 eV in PBEsol, 450 eV in r²SCAN and 390 eV in RPBE. Each relaxed cell was searched for lower electronic states of that symmetry. A strained one starts from the unstrained structure and magnetic order, so another form may come lower under strain. Dipoles come from the stress less the perfect supercell's, averaged over the defect's own symmetry.", "known_error": "On about 4×4×4 k-points the main method (PBEsol, or RPBE in Fe, Co and Ni) missed 63 measured volumes of solutes and vacancies in elemental metals by just over 25% of their mean size on average, with every clear sign right, which narrowly fails a mark that was set beforehand. It was worst in iron and for both vacancies that were checked, whose contractions came out about twice the measured ones. No compound was checked. The series' departures from straight lines depend on the k-mesh, and are unsure.", "definitions": "Strain and stress are positive in tension. The conventional cell's a lies along x and its b in the plane of x and y, and tensors are listed as xx, yy, zz, yz, xz and xy. The elastic dipole is minus the formation energy's slope in the strain, with the atoms' chemical potentials fixed. The relaxation volume is that energy's slope in the pressure, where 1 Å³ is 6.24 meV/GPa. It's the crystal's change of volume at a fixed number of sites. An atom's listed neighbours are only its nearest, and may leave out bonds that are over about a tenth longer. Under biaxial strain the crystal is a film on the named plane with a free face, and under uniaxial stress a bar along the named direction with free sides, both by linear elasticity.", "notes": ["In this host the slopes under biaxial strain or uniaxial stress may depend on the k-mesh. In three of eight repeats on a finer k-mesh in non-cubic metals, a single defect's slope under biaxial strain or uniaxial stress moved by 12 to 17%, while its volume held."], "host_crystal": {"space_group": "I4/mcm", "a_b_c_Å": {"PBEsol": [5.999, 5.999, 4.818], "r²SCAN": [6.001, 6.001, 4.8], "RPBE": [6.107, 6.107, 4.913]}, "volume_per_atom_Å3": {"PBEsol": 14.45, "r²SCAN": 14.4, "RPBE": 15.27}, "bulk_modulus_GPa": {"PBEsol": 109, "r²SCAN": 114, "RPBE": 94}, "elastic_constants_in_PBEsol_GPa": {"C11": 186, "C12": 78, "C13": 65, "C33": 194, "C44": 33, "C66": 54}}, "structure_in_PBEsol": {"point_group_within_0.04_Å": "422", "in_words": "One Zn has 2 Cu at 2.40 Å and 8 Al at 2.62 Å, and lies on a site of Cu, which in the perfect crystal has 10 neighbours at a mean 2.53 Å.", "nearest_atoms_Å": ["Zn 0.00 0.00 0.00", "Cu 0.00 0.00 2.40", "Cu 0.00 0.00 -2.40", "Al 2.10 -0.97 1.24", "Al 2.10 0.97 -1.24", "Al 0.97 2.10 1.24", "Al -2.10 0.97 1.24", "Al -0.97 -2.10 1.24", "Al 0.97 -2.10 -1.24", "Al -0.97 2.10 -1.24", "Al -2.10 -0.97 -1.24"]}, "Bader_charges_and_volumes_in_PBEsol": "Zn -1.29 e and 18.8 Å³; the perfect host's Al +0.90 e and 11.9 Å³; the perfect host's Cu -1.81 e and 19.5 Å³", "elastic_dipole_eV": {"PBEsol": [2.7, 2.7, 3.0, 0.0, 0.0, 0.0], "r²SCAN": [2.8, 2.8, 3.2, 0.0, 0.0, 0.0], "RPBE": [2.6, 2.6, 2.8, 0.0, 0.0, 0.0]}, "relaxation_volume_Å3": {"PBEsol": 4.2, "r²SCAN": 4.2, "RPBE": 4.6}, "slopes_of_the_formation_energy": {"meV_per_%_of_biaxial_strain": {"(0 0 1)": {"PBEsol": -34, "r²SCAN": -34, "RPBE": -34}}, "meV_per_%_of_strain_under_uniaxial_stress": {"[1 0 0]": {"PBEsol": -11, "r²SCAN": -11, "RPBE": -11}}}, "agreement_of_the_methods": "Each of the defect's volumes and slopes has 3 methods. Of the 3 that aren't close to zero, they agree on every sign, and their range is a median 3% of the largest size.", "series_in_PBEsol": {"hydrostatic_pressure": {"volume_change_%": [-1.5, 0.0, 1.5], "pressure_GPa": [1.69, 0.0, -1.58], "defect": {"change_in_formation_energy_meV": [43, 0, -42], "mean_distance_from_Zn_to_its_2_nearest_Cu_Å": [2.384, 2.396, 2.409]}}, "biaxial_strain_on_(0 0 1)": {"strain_%": [-2.0, -1.0, 0.0, 1.0, 2.0], "stress_GPa": [-4.53, -2.26, 0.0, 2.13, 4.16], "volume_change_per_unit_strain": 1.33, "defect": {"change_in_formation_energy_meV": [87, 38, 0, -31, -63], "mean_distance_from_Zn_to_its_2_nearest_Cu_Å": [2.43, 2.413, 2.396, 2.38, 2.364]}}, "uniaxial_stress_along_[1 0 0]": {"strain_%": [-1.0, 0.0, 1.0], "stress_GPa": [-1.43, 0.0, 1.45], "volume_change_per_unit_strain": 0.44, "defect": {"change_in_formation_energy_meV": [12, 0, -9], "mean_distance_from_Zn_to_its_2_nearest_Cu_Å": [2.401, 2.396, 2.391]}}}, "run_times": ["PBEsol relaxation, in the DFT code (96 atoms): 16 s on 32 vCPUs (Intel Xeon).", "PBEsol relaxation and search for lower states of the perfect supercell, in the DFT code (96 atoms): 37 s on 32 vCPUs (AMD EPYC).", "PBEsol relaxation and search for lower states, in the DFT code (96 atoms): 140 s on 32 vCPUs (Intel Xeon).", "PBEsol relaxations and searches for lower states under strain of the perfect supercell, in the DFT code, 3 runs (96 atoms): 70 to 139 s each on 32 vCPUs (AMD EPYC).", "PBEsol relaxations and searches for lower states under strain, in the DFT code, 3 runs (96 atoms): 243 to 437 s each on 32 vCPUs (AMD EPYC, Intel Xeon).", "r²SCAN relaxation and search for lower states of the perfect supercell, in the DFT code (96 atoms): 51 s on 32 vCPUs (AMD EPYC).", "r²SCAN relaxation and search for lower states, in the DFT code (96 atoms): 151 s on 32 vCPUs (AMD EPYC).", "RPBE relaxation and search for lower states of the perfect supercell, in the DFT code (96 atoms): 33 s on 32 vCPUs (AMD EPYC).", "RPBE relaxation and search for lower states, in the DFT code (96 atoms): 90 s on 32 vCPUs (AMD EPYC)."]}